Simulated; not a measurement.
{"subject": "Diffusion of H as an interstitial, at charge 0, along the Σ11 (113)[1-10] symmetric tilt boundary of Si (diamond)", "series": ["Interstitials diffusing along the Σ11 (113)[1-10] symmetric tilt boundary of Si (diamond), in which the moving element or its charge changes", "Diffusion of H as an interstitial, at charge 0, along grain boundaries of Si (diamond), in which the boundary changes"], "method": "Plane-wave PAW r²SCAN, at a cutoff of 510 eV, with no spin–orbit coupling, zero-point energy, tunnelling or entropy. The periodic cell has 240 sites and one defect, 11.5 Å from its images. Its size is fixed, as are the atoms at its second boundary, 16.9 Å away. The perfect crystal's cell has 216 sites, and meshes that are about as dense. A learned potential proposed the defect's forms and the hops between them, some of several atoms at once, within about 4.5 Å of the boundary. An optimiser of ours then relaxed on r²SCAN's forces the forms that might be lowest, and the forms and saddles of the lowest routes, aiming at 0.03 eV/Å, on 4 k-points and with a Gaussian smearing of 0.01 eV. For some lesser hop it found only a path that stays under the route's top, and no saddle. Hops in which atoms pass from site to site in a ring round the cell were left out. Each relaxed hop was traced from end to end, in steps that move no atom by more than about 0.7 Å, so a short one may have no points but its ends and its top. No frequencies were calculated. Each energy is a single point on 4 k-points, with a search for lower electronic states, extrapolated from a smearing of 0.01 eV. In the hybrids that search is the program's lighter one. The other methods are such single points on r²SCAN's deciding structures, on 4 k-points, scaled to their own volume of Si: HSE06 (480 eV, lengths × 0.999), DD-PBE0 (480 eV, lengths × 1.0024) and PBEsol (480 eV, lengths × 0.9978). Lengths, charges and moments are r²SCAN's. DD-PBE0 is a dielectric-dependent hybrid, whose share of exact exchange, 0.085, is one over r²SCAN's electronic permittivity of the host. Levels are means over the k-points, counted from the perfect crystal's valence edge. One with little share near the defect is the host's. A route is a chain of hops that carries H on without end, at least partly along the named direction, and its migration barrier is its highest point over that defect's lowest form. Each migration barrier counts from the lowest state in its own cell, so where the boundary binds the mover it can have a higher one than the crystal and still carry more.", "known_errors": "In random cases with a gap, a second search, twice as hard and on another potential, changed the easiest direction's value by 0.14 eV on average (10% of the mean value), and by over 0.1 eV in 2 of 12, and the other direction's by 0.05 eV on average (3% of the mean value), and by over 0.1 eV in 1 of 10. In tests, mostly of metals' grain boundaries, a new search in a cell of about twice the area changed the easiest direction's value by 0.15 eV on average (8% of the mean value), and by over 0.1 eV in 7 of 12, and the other direction's by 0.13 eV on average (6% of the mean value), and by over 0.1 eV in 3 of 11. One ordered boundary or interface at 0 K isn't a real one, which is more disordered and has many routes.", "lab_check": "Too few measurements could be compared to pass or fail our migration barriers in semiconductors. The mean error of r²SCAN was 1.39 eV for 5 activation energies of guests in polycrystalline Si, two of them of one guest (51% of their size, with 4 of ours too low). A dopant's measured one includes the cost of forming the defect that carries it, which a migration barrier doesn't. Counted instead from the dopant on its site, as we did only afterwards, As's two values are 30 and 33% too low.", "clean_boundary": {"method": "r²SCAN", "crystal": "diamond", "sigma": 11, "disorientation_deg": 50.48, "energy_J_m2": 0.454, "excess_volume_A": 0.49, "work_of_separation_J_m2": 2.76, "roomiest_hole_radius_A": 3.09, "roomiest_hole_radius_in_the_bulk_A": 2.36, "repeat_in_coincidence_cells": 2, "found_by": "A search of 7,319 trials on interatomic potentials, ranked by the learned PET-MAD, varied the grains' slide, the boundary's number of atoms and its repeat, at the crystal's composition. r²SCAN relaxed the lowest candidates, and this is the lowest of those that ended soundly, or the simplest that ties with it."}, "gap_of_the_perfect_crystal_eV": {"r²SCAN": 0.77, "HSE06": 1.14, "DD-PBE0": 0.99, "PBEsol": 0.47}, "doubts": ["Some of these results are doubtful; see the notes after them."], "in_the_perfect_crystal": [{"defect": "H as an interstitial", "searched": {"PET-MAD": {"starts": 51, "forms": 2, "paths": 10}, "r²SCAN": {"forms": 1, "paths": 1}}, "forms": [{"form": "A", "H": {"neighbours_A": {"Si": [1.62, 1.62]}, "next_atom_beyond_those_A": 3.05, "Voronoi_volume_A3": 18.7, "moment_muB": 0.02}, "levels": {"r²SCAN": {"highest_filled": {"eV": 0.7, "share_near_the_defect": 0.43}, "lowest_empty": {"eV": 0.92, "share_near_the_defect": 0.15}, "cell_moment_muB": 1.0}, "HSE06": {"highest_filled": {"eV": 0.96, "share_near_the_defect": 0.46}, "lowest_empty": {"eV": 1.29, "share_near_the_defect": 0.14}, "cell_moment_muB": 1.0}}, "over_the_lowest_form_eV": {"r²SCAN": 0.0}}], "main_hops": [{"hop": 1, "between_forms": ["A", "A"], "atoms_that_move_A": [["H", 1.93]], "H_at_the_top": {"neighbours_A": {"Si": [1.65, 1.65]}, "next_atom_beyond_those_A": 2.4, "Voronoi_volume_A3": 14.8, "Bader_charge_e": -0.8, "moment_muB": 0.03}, "levels": {"r²SCAN": {"highest_filled": {"eV": 0.89, "share_near_the_defect": 0.2}, "lowest_empty": {"eV": 0.95, "share_near_the_defect": 0.1}, "cell_moment_muB": 0.47}, "HSE06": {"highest_filled": {"eV": 1.07, "share_near_the_defect": 0.43}, "lowest_empty": {"eV": 1.29, "share_near_the_defect": 0.13}, "cell_moment_muB": 1.0}}, "top_over_its_two_ends_eV": {"r²SCAN": [0.39, 0.39]}, "top_over_the_lowest_form_eV": {"r²SCAN": 0.39}}], "lowest_route_in_any_direction": {"hops_in_a_repeat": 2, "repeat_A": 3.85, "highest_hop": 1, "migration_barrier_eV": {"r²SCAN": 0.39, "HSE06": 0.4, "DD-PBE0": 0.39, "PBEsol": 0.23}}}], "at_the_boundary": [{"defect": "H as an interstitial", "searched": {"PET-MAD": {"starts": 136, "forms": 54, "paths": 520}, "r²SCAN": {"forms": 15, "paths": 12, "further_tops_looked_at": 19}}, "forms": [{"form": "A", "H": {"height_A": 1.72, "neighbours_A": {"Si": [1.51]}, "next_atom_beyond_those_A": 2.71, "Voronoi_volume_A3": 21.0, "moment_muB": 0.01}, "host_atoms_well_off_their_sites": 1, "levels": {"r²SCAN": {"highest_filled": {"eV": -0.19, "share_near_the_defect": 0.05}, "lowest_empty": {"eV": 0.76, "share_near_the_defect": 0.07}, "cell_moment_muB": 1.0}, "HSE06": {"highest_filled": {"eV": -0.13, "share_near_the_defect": 0.05}, "lowest_empty": {"eV": 1.13, "share_near_the_defect": 0.07}, "cell_moment_muB": 1.0}}, "over_the_lowest_form_eV": {"r²SCAN": 0.0}}, {"form": "B", "H": {"height_A": 1.76, "neighbours_A": {"Si": [1.54]}, "next_atom_beyond_those_A": 2.16, "Voronoi_volume_A3": 18.3, "Bader_charge_e": -0.64, "moment_muB": 0.02}, "host_atoms_well_off_their_sites": 1, "levels": {"r²SCAN": {"highest_filled": {"eV": 0.17, "share_near_the_defect": 0.58}, "lowest_empty": {"eV": 0.96, "share_near_the_defect": 0.3}, "cell_moment_muB": 1.0}}, "over_the_lowest_form_eV": {"r²SCAN": 0.08}}, {"form": "C", "H": {"height_A": 0.0, "neighbours_A": {"Si": [1.52]}, "next_atom_beyond_those_A": 2.94, "Voronoi_volume_A3": 23.7, "Bader_charge_e": -0.67, "moment_muB": 0.02}, "host_atoms_well_off_their_sites": 1, "levels": {"r²SCAN": {"highest_filled": {"eV": -0.29, "share_near_the_defect": 0.06}, "lowest_empty": {"eV": 0.56, "share_near_the_defect": 0.12}, "cell_moment_muB": 1.0}}, "over_the_lowest_form_eV": {"r²SCAN": 0.32}}, {"form": "D", "H": {"height_A": 0.69, "neighbours_A": {"Si": [1.53]}, "next_atom_beyond_those_A": 2.82, "Voronoi_volume_A3": 22.7, "Bader_charge_e": -0.65, "moment_muB": 0.04}, "levels": {"r²SCAN": {"highest_filled": {"eV": -0.22, "share_near_the_defect": 0.12}, "lowest_empty": {"eV": 0.51, "share_near_the_defect": 0.2}, "cell_moment_muB": 1.0}}, "over_the_lowest_form_eV": {"r²SCAN": 0.32}}, {"form": "E", "H": {"height_A": 0.75, "neighbours_A": {"Si": [1.53]}, "next_atom_beyond_those_A": 2.85, "Voronoi_volume_A3": 22.9, "Bader_charge_e": -0.66, "moment_muB": 0.03}, "levels": {"r²SCAN": {"highest_filled": {"eV": -0.24, "share_near_the_defect": 0.1}, "lowest_empty": {"eV": 0.55, "share_near_the_defect": 0.17}, "cell_moment_muB": 1.0}}, "over_the_lowest_form_eV": {"r²SCAN": 0.34}}, {"form": "F", "H": {"height_A": 0.91, "neighbours_A": {"Si": [1.59, 1.8]}, "next_atom_beyond_those_A": 3.06, "Voronoi_volume_A3": 22.1, "Bader_charge_e": -0.65, "moment_muB": 0.03}, "levels": {"r²SCAN": {"highest_filled": {"eV": 0.48, "share_near_the_defect": 0.57}, "lowest_empty": {"eV": 1.0, "share_near_the_defect": 0.19}, "cell_moment_muB": 1.0}}, "over_the_lowest_form_eV": {"r²SCAN": 0.35}}, {"form": "G", "H": {"height_A": 0.0, "neighbours_A": {"Si": [1.57, 1.81]}, "next_atom_beyond_those_A": 3.07, "Voronoi_volume_A3": 23.7, "moment_muB": 0.03}, "levels": {"r²SCAN": {"highest_filled": {"eV": 0.42, "share_near_the_defect": 0.44}, "lowest_empty": {"eV": 0.92, "share_near_the_defect": 0.21}, "cell_moment_muB": 1.0}}, "over_the_lowest_form_eV": {"r²SCAN": 0.35}}, {"form": "H", "H": {"height_A": 1.89, "neighbours_A": {"Si": [1.52]}, "next_atom_beyond_those_A": 2.72, "Voronoi_volume_A3": 18.6, "Bader_charge_e": -0.65, "moment_muB": 0.03}, "host_atoms_well_off_their_sites": 1, "levels": {"r²SCAN": {"highest_filled": {"eV": -0.21, "share_near_the_defect": 0.09}, "lowest_empty": {"eV": 0.53, "share_near_the_defect": 0.16}, "cell_moment_muB": 1.0}}, "over_the_lowest_form_eV": {"r²SCAN": 0.51}}], "main_hops": [{"hop": 1, "between_forms": ["C", "G"], "atoms_that_move_A": [["H", 2.2], ["Si", 0.98]], "H_at_the_top": {"height_A": 0.01, "neighbours_A": {"Si": [1.52]}, "next_atom_beyond_those_A": 2.29, "Voronoi_volume_A3": 24.9, "Bader_charge_e": -0.67, "moment_muB": 0.08}, "levels": {"r²SCAN": {"highest_filled": {"eV": 0.18, "share_near_the_defect": 0.62}, "lowest_empty": {"eV": 0.83, "share_near_the_defect": 0.47}, "cell_moment_muB": 1.0}}, "top_over_its_two_ends_eV": {"r²SCAN": [0.39, 0.36]}, "top_over_the_lowest_form_eV": {"r²SCAN": 0.71}}, {"hop": 2, "between_forms": ["D", "F"], "atoms_that_move_A": [["H", 2.11], ["Si", 0.82]], "H_at_the_top": {"height_A": 0.7, "neighbours_A": {"Si": [1.52]}, "next_atom_beyond_those_A": 2.15, "Voronoi_volume_A3": 21.6, "Bader_charge_e": -0.68, "moment_muB": 0.08}, "levels": {"r²SCAN": {"highest_filled": {"eV": 0.24, "share_near_the_defect": 0.63}, "lowest_empty": {"eV": 0.89, "share_near_the_defect": 0.47}, "cell_moment_muB": 1.0}}, "top_over_its_two_ends_eV": {"r²SCAN": [0.4, 0.37]}, "top_over_the_lowest_form_eV": {"r²SCAN": 0.72}}, {"hop": 3, "between_forms": ["E", "D"], "atoms_that_move_A": [["H", 0.84]], "H_at_the_top": {"height_A": 1.46, "neighbours_A": {"Si": [2.04, 2.06, 2.15]}, "next_atom_beyond_those_A": 3.03, "Voronoi_volume_A3": 22.2, "Bader_charge_e": -0.25, "moment_muB": 0.25}, "levels": {"r²SCAN": {"highest_filled": {"eV": -0.27, "share_near_the_defect": 0.22}, "lowest_empty": {"eV": 0.39, "share_near_the_defect": 0.45}, "cell_moment_muB": 1.0}, "HSE06": {"highest_filled": {"eV": -0.25, "share_near_the_defect": 0.25}, "lowest_empty": {"eV": 0.72, "share_near_the_defect": 0.47}, "cell_moment_muB": 1.0}}, "top_over_its_two_ends_eV": {"r²SCAN": [0.48, 0.5]}, "top_over_the_lowest_form_eV": {"r²SCAN": 0.82}}, {"hop": 4, "between_forms": ["F", "H"], "atoms_that_move_A": [["H", 2.33], ["Si", 1.07]], "H_at_the_top": {"height_A": 1.43, "neighbours_A": {"Si": [1.53, 1.99]}, "next_atom_beyond_those_A": 2.8, "Voronoi_volume_A3": 17.3, "Bader_charge_e": -0.69, "moment_muB": 0.07}, "levels": {"r²SCAN": {"highest_filled": {"eV": 0.35, "share_near_the_defect": 0.54}, "lowest_empty": {"eV": 0.97, "share_near_the_defect": 0.3}, "cell_moment_muB": 1.0}, "HSE06": {"highest_filled": {"eV": 0.46, "share_near_the_defect": 0.55}, "lowest_empty": {"eV": 1.33, "share_near_the_defect": 0.31}, "cell_moment_muB": 1.0}}, "top_over_its_two_ends_eV": {"r²SCAN": [0.48, 0.32]}, "top_over_the_lowest_form_eV": {"r²SCAN": 0.83}}], "lowest_route_along_[1-10]": {"hops_in_a_repeat": 7, "repeat_A": {"[1-10]": 1.92, "[33-2]": 6.38}, "highest_hop": 4, "migration_barrier_eV": {"r²SCAN": 0.83, "HSE06": 0.82, "DD-PBE0": 0.72, "PBEsol": 0.56}}, "lowest_route_along_[33-2]": {"hops_in_a_repeat": 7, "repeat_A": {"[1-10]": 1.92, "[33-2]": 6.38}, "highest_hop": 4, "migration_barrier_eV": {"r²SCAN": 0.83, "HSE06": 0.82, "DD-PBE0": 0.72, "PBEsol": 0.56}}}], "result": {"in the perfect crystal": {"migration_barrier_eV": {"r²SCAN": 0.39, "HSE06": 0.4, "DD-PBE0": 0.39, "PBEsol": 0.23}}, "along [1-10]": {"migration_barrier_eV": {"r²SCAN": 0.83, "HSE06": 0.82, "DD-PBE0": 0.72, "PBEsol": 0.56}}, "along [33-2]": {"migration_barrier_eV": {"r²SCAN": 0.83, "HSE06": 0.82, "DD-PBE0": 0.72, "PBEsol": 0.56}}, "segregation_energy_eV_negative_if_bound": {"r²SCAN": -0.72, "HSE06": -0.72, "DD-PBE0": -0.6, "PBEsol": -0.37}, "easiest_top_over_the_lowest_state_in_the_perfect_crystal_eV": {"r²SCAN": 0.12, "HSE06": 0.09, "DD-PBE0": 0.12, "PBEsol": 0.19}, "easiest_direction_less_the_perfect_crystal_eV": {"r²SCAN": 0.44, "HSE06": 0.42, "DD-PBE0": 0.33, "PBEsol": 0.33}, "agreement": "The methods agree on the sign. In r²SCAN, HSE06, DD-PBE0 and PBEsol the migration barrier is higher along the boundary. They span 0.11 eV, or 25% of the largest.", "with_the_segregation_energy_counted": {"about": "That difference plus the segregation energy is the change in the activation energy of the flux that this defect carries, while it's dilute and in equilibrium with the perfect crystal. A strongly bound one soon fills its sites, and then gains less. Another defect may carry more.", "easiest_direction_less_the_perfect_crystal_eV": {"r²SCAN": -0.27, "HSE06": -0.3, "DD-PBE0": -0.27, "PBEsol": -0.04}, "agreement": "In r²SCAN, HSE06 and DD-PBE0 that flux has a lower activation energy along the boundary. In PBEsol the difference is within 0.05 eV of zero. They span 0.26 eV, or 87% of the largest."}, "log10_rates": {"about": "The common logarithm of (kT/h) exp(−E/kT), per second, with that migration barrier as E. The prefactor is assumed, and entropies and correlation are left out, so it may be off by a few powers of ten. It's for a defect that is already there.", "at_400_C": {"easiest direction": {"r²SCAN": 6.9, "HSE06": 7.0, "DD-PBE0": 7.8, "PBEsol": 9.0, "spread": 2.1}, "perfect crystal": {"r²SCAN": 10.2, "HSE06": 10.2, "DD-PBE0": 10.2, "PBEsol": 11.4, "spread": 1.2}}, "at_1000_C": {"easiest direction": {"r²SCAN": 10.1, "HSE06": 10.2, "DD-PBE0": 10.6, "PBEsol": 11.2, "spread": 1.1}, "perfect crystal": {"r²SCAN": 11.9, "HSE06": 11.8, "DD-PBE0": 11.9, "PBEsol": 12.5, "spread": 0.7}}}}, "structures": {"of": "H as an interstitial, at the boundary, relaxed in r²SCAN", "cell_A": [[9.6241, 6.3839, 0.0], [-3.8497, 12.7679, 0.0], [0.0, 0.0, 33.8121]], "boundary_at_z_A": 16.91, "symbols": "Si Si Si Si Si Si Si Si Si Si Si Si Si Si Si Si Si Si Si Si Si Si Si Si Si Si Si Si Si Si Si Si Si Si Si Si Si Si Si Si Si Si Si Si Si Si Si Si Si Si Si Si Si Si Si Si Si Si Si Si Si Si Si Si Si Si Si Si Si Si Si Si Si Si Si Si Si Si Si Si Si Si Si Si Si Si Si Si Si Si Si Si Si Si Si Si Si Si Si Si Si Si Si Si Si Si Si Si Si Si Si Si Si Si Si Si Si Si Si Si Si Si Si Si Si Si Si Si Si Si Si Si Si Si Si Si Si Si Si Si Si Si Si Si Si Si Si Si Si Si Si Si Si Si Si Si Si Si Si Si Si Si Si Si Si Si Si Si Si Si Si Si Si Si Si Si Si Si Si Si Si Si Si Si Si Si Si Si Si Si Si Si Si Si Si Si Si Si Si Si Si Si Si Si Si Si Si Si Si Si Si Si Si Si Si Si Si Si Si Si Si Si Si Si Si Si Si Si Si Si Si Si Si Si Si Si Si Si Si Si H", "lowest_form_A": [[4.8, 5.79, 0.0], [2.8, 4.47, 0.0], [8.7, 6.03, 0.0], [6.86, 4.53, 0.0], [2.2, 3.12, 1.83], [7.44, 3.18, 1.84], [2.82, 0.79, 2.0], [2.82, 0.79, 31.82], [7.44, 3.18, 31.97], [2.2, 3.12, 31.98], [6.72, 12.17, 0.0], [4.72, 10.86, 0.0], [10.63, 12.41, 0.0], [8.78, 10.91, 0.0], [4.13, 9.5, 1.83], [9.37, 9.57, 1.84], [4.75, 7.17, 2.0], [4.75, 7.17, 31.82], [9.37, 9.57, 31.97], [4.13, 9.5, 31.98], [8.65, 18.56, 0.0], [6.65, 17.24, 0.0], [12.55, 18.8, 0.0], [10.71, 17.3, 0.0], [6.05, 15.88, 1.83], [11.29, 15.95, 1.84], [6.67, 13.56, 2.0], [6.67, 13.56, 31.82], [11.29, 15.95, 31.97], [6.05, 15.88, 31.98], [6.79, 0.9, 2.02], [4.82, 0.35, 3.23], [0.94, 0.2, 3.32], [6.81, 4.4, 3.76], [2.82, 4.29, 3.8], [4.84, 3.77, 4.91], [8.65, 3.79, 5.1], [4.82, 1.45, 5.32], [0.95, 1.44, 5.36], [2.9, 0.88, 6.57], [6.73, 0.85, 6.57], [4.82, 4.94, 6.98], [8.66, 4.95, 7.12], [2.92, 4.36, 8.28], [6.71, 4.37, 8.28], [2.91, 2.04, 8.63], [6.72, 2.03, 8.6], [0.98, 1.47, 9.85], [4.83, 1.45, 9.87], [2.91, 5.54, 10.32], [6.72, 5.53, 10.33], [8.67, 4.97, 11.54], [4.81, 4.95, 11.59], [0.99, 2.63, 11.9], [4.82, 2.61, 11.92], [6.81, 2.1, 13.1], [2.9, 1.97, 13.13], [8.66, 6.19, 13.59], [4.82, 6.09, 13.66], [2.86, 5.52, 14.88], [6.79, 5.6, 14.92], [3.21, 3.2, 15.09], [7.42, 3.27, 15.07], [6.83, 1.91, 16.91], [0.92, 0.4, 16.86], [4.84, 0.56, 16.96], [2.8, 1.83, 16.94], [7.42, 3.26, 18.74], [2.18, 3.21, 18.75], [6.8, 5.57, 18.92], [2.84, 5.49, 18.93], [4.81, 6.03, 20.15], [8.68, 6.18, 20.22], [2.82, 1.98, 20.66], [6.81, 2.09, 20.71], [4.79, 2.62, 21.82], [0.99, 2.59, 22.01], [4.8, 4.94, 22.23], [8.68, 4.95, 22.26], [6.73, 5.51, 23.47], [2.91, 5.53, 23.5], [4.81, 1.44, 23.89], [0.97, 1.44, 24.03], [6.71, 2.03, 25.18], [2.92, 2.03, 25.19], [6.71, 4.36, 25.53], [2.92, 4.36, 25.55], [8.66, 4.94, 26.69], [4.82, 4.94, 26.83], [6.72, 0.85, 27.22], [2.91, 0.88, 27.25], [0.95, 1.43, 28.45], [4.82, 1.44, 28.5], [8.64, 3.79, 28.71], [4.84, 3.76, 28.9], [2.82, 4.29, 30.01], [6.81, 4.4, 30.06], [0.94, 0.2, 30.49], [4.82, 0.35, 30.58], [6.79, 0.9, 31.79], [8.72, 7.29, 2.02], [6.74, 6.74, 3.23], [2.87, 6.59, 3.31], [8.74, 10.79, 3.76], [4.75, 10.67, 3.8], [6.76, 10.15, 4.92], [10.57, 10.18, 5.1], [6.76, 7.83, 5.32], [2.87, 7.82, 5.35], [4.82, 7.26, 6.55], [8.66, 7.24, 6.6], [6.75, 11.33, 6.98], [10.59, 11.33, 7.12], [4.84, 10.75, 8.27], [8.64, 10.75, 8.29], [4.83, 8.42, 8.6], [8.65, 8.42, 8.65], [2.89, 7.84, 9.79], [6.72, 7.84, 9.89], [4.83, 11.93, 10.31], [8.65, 11.91, 10.34], [10.6, 11.35, 11.55], [6.73, 11.35, 11.58], [2.9, 8.98, 11.81], [6.7, 9.02, 11.94], [8.67, 8.49, 13.1], [4.76, 8.4, 13.13], [10.59, 12.52, 13.62], [6.7, 12.47, 13.65], [4.76, 11.88, 14.88], [8.66, 12.03, 14.92], [4.13, 9.59, 15.06], [8.78, 9.69, 15.09], [8.71, 8.3, 16.94], [2.86, 6.75, 16.92], [6.74, 6.95, 16.94], [4.7, 8.24, 16.91], [9.35, 9.67, 18.74], [4.12, 9.59, 18.75], [8.73, 11.99, 18.91], [4.76, 11.87, 18.93], [6.74, 12.43, 20.14], [10.61, 12.56, 20.23], [4.74, 8.36, 20.67], [8.73, 8.49, 20.71], [6.72, 9.01, 21.82], [2.92, 8.98, 22.01], [6.73, 11.33, 22.22], [10.61, 11.33, 22.27], [8.65, 11.89, 23.47], [4.84, 11.92, 23.5], [6.73, 7.83, 23.89], [2.9, 7.83, 24.03], [8.63, 8.41, 25.18], [4.85, 8.41, 25.2], [8.63, 10.74, 25.53], [4.85, 10.74, 25.55], [10.58, 11.32, 26.7], [6.75, 11.32, 26.83], [8.64, 7.24, 27.22], [4.83, 7.26, 27.25], [2.88, 7.82, 28.45], [6.75, 7.83, 28.5], [10.57, 10.17, 28.71], [6.76, 10.15, 28.9], [4.75, 10.67, 30.01], [8.74, 10.79, 30.06], [2.87, 6.59, 30.49], [6.74, 6.73, 30.59], [8.72, 7.28, 31.79], [10.64, 13.67, 2.02], [8.67, 13.12, 3.23], [4.8, 12.97, 3.32], [10.66, 17.17, 3.76], [6.67, 17.06, 3.8], [8.69, 16.54, 4.92], [12.49, 16.56, 5.1], [8.68, 14.22, 5.31], [4.81, 14.2, 5.35], [6.76, 13.65, 6.56], [10.57, 13.62, 6.58], [8.67, 17.71, 6.98], [12.51, 17.72, 7.11], [6.78, 17.14, 8.28], [10.56, 17.13, 8.28], [6.78, 14.8, 8.62], [10.56, 14.8, 8.63], [4.82, 14.22, 9.78], [8.66, 14.22, 9.92], [6.76, 18.31, 10.33], [10.58, 18.29, 10.33], [12.52, 17.72, 11.55], [8.67, 17.71, 11.59], [4.83, 15.39, 11.79], [8.66, 15.39, 12.0], [10.66, 14.84, 13.13], [6.66, 14.79, 13.13], [12.53, 18.96, 13.59], [8.68, 18.8, 13.68], [6.68, 18.27, 14.86], [10.66, 18.36, 14.93], [6.03, 15.99, 15.06], [11.29, 16.04, 15.08], [10.69, 14.68, 16.91], [4.78, 13.13, 16.91], [8.67, 13.39, 16.92], [6.61, 14.64, 16.9], [11.28, 16.02, 18.75], [6.03, 15.99, 18.74], [10.67, 18.33, 18.93], [6.68, 18.28, 18.9], [8.66, 18.8, 20.13], [12.54, 18.94, 20.24], [6.67, 14.76, 20.66], [10.66, 14.86, 20.72], [8.64, 15.39, 21.82], [4.84, 15.37, 22.01], [8.65, 17.71, 22.22], [12.54, 17.72, 22.28], [10.57, 18.28, 23.47], [6.76, 18.3, 23.5], [8.66, 14.21, 23.89], [4.82, 14.22, 24.03], [10.56, 14.8, 25.18], [6.77, 14.79, 25.2], [10.56, 17.13, 25.53], [6.78, 17.12, 25.54], [12.51, 17.71, 26.69], [8.67, 17.71, 26.83], [10.57, 13.62, 27.22], [6.76, 13.64, 27.25], [4.8, 14.2, 28.45], [8.68, 14.21, 28.5], [12.49, 16.56, 28.71], [8.69, 16.53, 28.9], [6.67, 17.05, 30.01], [10.66, 17.17, 30.06], [4.79, 12.97, 30.49], [8.67, 13.12, 30.58], [10.64, 13.67, 31.79], [4.71, 3.22, 15.19]], "top_of_the_easiest_route_A": [[4.8, 5.79, 0.0], [2.8, 4.47, 0.0], [8.7, 6.03, 0.0], [6.86, 4.53, 0.0], [2.2, 3.12, 1.83], [7.44, 3.18, 1.84], [2.82, 0.79, 2.0], [2.82, 0.79, 31.82], [7.44, 3.18, 31.97], [2.2, 3.12, 31.98], [6.72, 12.17, 0.0], [4.72, 10.86, 0.0], [10.63, 12.41, 0.0], [8.78, 10.91, 0.0], [4.13, 9.5, 1.83], [9.37, 9.57, 1.84], [4.75, 7.17, 2.0], [4.75, 7.17, 31.82], [9.37, 9.57, 31.97], [4.13, 9.5, 31.98], [8.65, 18.56, 0.0], [6.65, 17.24, 0.0], [12.55, 18.8, 0.0], [10.71, 17.3, 0.0], [6.05, 15.88, 1.83], [11.29, 15.95, 1.84], [6.67, 13.56, 2.0], [6.67, 13.56, 31.82], [11.29, 15.95, 31.97], [6.05, 15.88, 31.98], [6.79, 0.9, 2.02], [4.82, 0.35, 3.23], [0.94, 0.2, 3.32], [6.81, 4.4, 3.76], [2.82, 4.28, 3.8], [4.84, 3.75, 4.91], [8.64, 3.78, 5.1], [4.82, 1.44, 5.32], [0.95, 1.42, 5.36], [2.9, 0.86, 6.56], [6.72, 0.84, 6.59], [4.82, 4.93, 6.98], [8.66, 4.93, 7.12], [2.92, 4.34, 8.27], [6.71, 4.34, 8.29], [2.92, 2.0, 8.62], [6.71, 2.01, 8.64], [0.97, 1.43, 9.8], [4.81, 1.42, 9.92], [2.9, 5.5, 10.31], [6.72, 5.49, 10.35], [8.69, 4.93, 11.53], [4.8, 4.92, 11.59], [0.97, 2.57, 11.82], [4.79, 2.6, 11.98], [6.81, 2.01, 13.04], [2.82, 1.97, 13.16], [8.68, 6.14, 13.58], [4.81, 5.99, 13.68], [2.84, 5.49, 14.9], [6.81, 5.37, 14.8], [2.19, 3.21, 15.07], [7.46, 3.12, 15.0], [6.83, 1.89, 16.89], [0.91, 0.37, 16.91], [4.82, 0.6, 16.9], [2.77, 1.87, 16.92], [7.42, 3.29, 18.7], [2.22, 3.23, 18.77], [6.8, 5.62, 18.85], [2.84, 5.52, 18.94], [4.82, 6.07, 20.12], [8.67, 6.21, 20.2], [2.82, 2.0, 20.68], [6.79, 2.14, 20.69], [4.79, 2.65, 21.83], [0.98, 2.62, 22.02], [4.8, 4.97, 22.22], [8.67, 4.98, 22.26], [6.72, 5.53, 23.47], [2.91, 5.56, 23.5], [4.8, 1.47, 23.89], [0.97, 1.46, 24.04], [6.7, 2.04, 25.18], [2.92, 2.04, 25.2], [6.7, 4.37, 25.53], [2.92, 4.38, 25.54], [8.65, 4.95, 26.7], [4.82, 4.95, 26.83], [6.72, 0.86, 27.23], [2.9, 0.89, 27.25], [0.95, 1.44, 28.45], [4.82, 1.45, 28.5], [8.64, 3.8, 28.71], [4.84, 3.77, 28.9], [2.82, 4.29, 30.02], [6.81, 4.41, 30.06], [0.94, 0.21, 30.49], [4.82, 0.35, 30.58], [6.79, 0.9, 31.79], [8.72, 7.28, 2.02], [6.74, 6.73, 3.23], [2.87, 6.58, 3.32], [8.74, 10.78, 3.76], [4.75, 10.67, 3.8], [6.76, 10.14, 4.91], [10.57, 10.16, 5.1], [6.75, 7.82, 5.32], [2.88, 7.81, 5.36], [4.83, 7.25, 6.56], [8.64, 7.22, 6.59], [6.75, 11.31, 6.98], [10.58, 11.31, 7.12], [4.85, 10.72, 8.27], [8.63, 10.73, 8.29], [4.85, 8.39, 8.62], [8.63, 8.4, 8.64], [2.9, 7.8, 9.79], [6.73, 7.81, 9.93], [4.84, 11.9, 10.32], [8.65, 11.88, 10.35], [10.6, 11.31, 11.56], [6.73, 11.3, 11.6], [2.92, 8.94, 11.81], [6.72, 8.99, 12.0], [8.72, 8.45, 13.14], [4.76, 8.33, 13.18], [10.61, 12.56, 13.59], [6.74, 12.41, 13.68], [4.76, 11.87, 14.88], [8.73, 11.99, 14.91], [4.1, 9.6, 15.07], [9.36, 9.67, 15.08], [8.82, 8.4, 16.96], [2.85, 6.76, 16.92], [6.74, 7.28, 17.01], [4.62, 8.35, 16.98], [9.4, 9.72, 18.79], [4.04, 9.65, 18.81], [8.74, 12.02, 18.92], [4.75, 11.9, 18.95], [6.73, 12.44, 20.15], [10.61, 12.6, 20.24], [4.73, 8.39, 20.68], [8.73, 8.5, 20.71], [6.71, 9.03, 21.82], [2.9, 9.01, 22.02], [6.73, 11.35, 22.23], [10.6, 11.36, 22.28], [8.64, 11.91, 23.48], [4.83, 11.94, 23.5], [6.73, 7.85, 23.89], [2.89, 7.85, 24.04], [8.62, 8.43, 25.18], [4.84, 8.43, 25.2], [8.63, 10.76, 25.53], [4.84, 10.76, 25.54], [10.58, 11.34, 26.69], [6.74, 11.34, 26.83], [8.64, 7.25, 27.23], [4.83, 7.27, 27.25], [2.87, 7.83, 28.45], [6.75, 7.84, 28.5], [10.57, 10.18, 28.71], [6.76, 10.16, 28.9], [4.75, 10.68, 30.02], [8.74, 10.79, 30.06], [2.87, 6.59, 30.49], [6.74, 6.74, 30.58], [8.72, 7.29, 31.79], [10.64, 13.67, 2.02], [8.67, 13.11, 3.23], [4.79, 12.97, 3.32], [10.66, 17.17, 3.76], [6.67, 17.05, 3.8], [8.69, 16.52, 4.91], [12.49, 16.55, 5.1], [8.68, 14.2, 5.31], [4.8, 14.19, 5.36], [6.76, 13.63, 6.56], [10.57, 13.61, 6.59], [8.67, 17.69, 6.98], [12.51, 17.7, 7.12], [6.78, 17.11, 8.26], [10.56, 17.11, 8.28], [6.78, 14.78, 8.61], [10.56, 14.78, 8.64], [4.83, 14.19, 9.77], [8.66, 14.2, 9.92], [6.76, 18.28, 10.31], [10.58, 18.25, 10.35], [12.53, 17.66, 11.53], [8.65, 17.7, 11.59], [4.85, 15.34, 11.79], [8.65, 15.38, 11.98], [10.66, 14.86, 13.11], [6.68, 14.73, 13.14], [12.53, 18.89, 13.56], [8.65, 18.79, 13.68], [6.67, 18.24, 14.9], [10.65, 18.36, 14.9], [6.05, 15.94, 15.05], [11.26, 16.04, 15.07], [10.68, 14.7, 16.92], [4.78, 13.11, 16.91], [8.68, 13.37, 16.91], [6.62, 14.62, 16.91], [11.22, 16.07, 18.76], [6.03, 15.99, 18.74], [10.64, 18.39, 18.91], [6.68, 18.27, 18.93], [8.65, 18.83, 20.14], [12.52, 18.99, 20.23], [6.66, 14.77, 20.66], [10.64, 14.89, 20.73], [8.62, 15.41, 21.83], [4.82, 15.39, 22.0], [8.65, 17.73, 22.23], [12.52, 17.75, 22.27], [10.57, 18.3, 23.47], [6.75, 18.32, 23.49], [8.65, 14.23, 23.9], [4.81, 14.24, 24.02], [10.55, 14.81, 25.18], [6.76, 14.81, 25.2], [10.55, 17.14, 25.53], [6.77, 17.14, 25.54], [12.5, 17.72, 26.7], [8.67, 17.72, 26.83], [10.56, 13.63, 27.23], [6.75, 13.66, 27.25], [4.8, 14.21, 28.46], [8.67, 14.22, 28.5], [12.49, 16.57, 28.71], [8.68, 16.54, 28.9], [6.67, 17.06, 30.02], [10.66, 17.18, 30.06], [4.79, 12.98, 30.5], [8.67, 13.12, 30.58], [10.64, 13.67, 31.79], [6.71, 7.24, 15.48]]}, "notes_on_the_results": {"doubts": ["For H as an interstitial, in the perfect crystal: in PBEsol, its lowest form has a filled level above the crystal's conduction edge, so the defect's own charge there may not be the cell's.", "For H as an interstitial, in the perfect crystal: in r²SCAN and PBEsol, its highest point in any direction has a filled level above the crystal's conduction edge, so the defect's own charge there may not be the cell's."]}, "run_times": ["search for forms and paths on the learned potential PET-MAD (241 atoms): 14,058 s on 16 vCPUs (AMD EPYC 9755).", "r²SCAN relaxations of forms, paths and saddles in the DFT code, 14 runs (241 atoms): 30 to 483 s each on one H100.", "search for forms and paths on the learned potential PET-MAD, 11 runs (217 to 241 atoms): 2 to 3,073 s each on 8 vCPUs (AMD EPYC, AMD EPYC 9755).", "force constants on the learned potential PET-MAD, from which DFT's optimiser starts, 5 runs (241 atoms): 100 to 277 s each on 8 vCPUs (AMD EPYC 9755).", "r²SCAN single point, with a search for lower electronic states, in the DFT code, 14 runs (216 to 241 atoms): 17 to 61 s each on one H100.", "HSE06 stresses of the perfect crystal, for its lattice, in the DFT code (2 atoms): 7 s on 16 vCPUs (AMD EPYC).", "HSE06 single point, with a search for lower electronic states, in the DFT code, 4 runs (240 to 241 atoms): 57 to 75 s each on one H100.", "r²SCAN electronic permittivity of the perfect crystal (2 atoms): 3 s on 16 vCPUs (AMD EPYC).", "DD-PBE0 stresses of the perfect crystal, for its lattice, in the DFT code (2 atoms): 12 s on 16 vCPUs (AMD EPYC).", "DD-PBE0 single point, with a search for lower electronic states, in the DFT code, 4 runs (240 to 241 atoms): 69 to 109 s each on one H100.", "PBEsol stresses of the perfect crystal, for its lattice, in the DFT code (2 atoms): 3 s on 16 vCPUs (AMD EPYC).", "PBEsol single point, with a search for lower electronic states, in the DFT code, 4 runs (240 to 241 atoms): 17 to 39 s each on one H100.", "r²SCAN band edges of the perfect crystal (2 atoms): 3 s on 16 vCPUs (AMD EPYC).", "HSE06 band edges of the perfect crystal (2 atoms): 5 s on 16 vCPUs (AMD EPYC).", "DD-PBE0 band edges of the perfect crystal (2 atoms): 6 s on 16 vCPUs (AMD EPYC).", "PBEsol band edges of the perfect crystal (2 atoms): 3 s on 16 vCPUs (AMD EPYC).", "r²SCAN relaxations of forms, paths and saddles in the DFT code, 2 runs (217 atoms): 636 to 4,054 s each on 16 vCPUs (AMD EPYC).", "r²SCAN single point, with a search for lower electronic states, in the DFT code, 2 runs (217 atoms): 25 to 26 s each on one H200.", "HSE06 single point, with a search for lower electronic states, in the DFT code, 3 runs (216 to 217 atoms): 42 to 45 s each on one H200.", "DD-PBE0 single point, with a search for lower electronic states, in the DFT code, 3 runs (216 to 217 atoms): 49 to 53 s each on one H200.", "PBEsol single point, with a search for lower electronic states, in the DFT code, 3 runs (216 to 217 atoms): 14 to 22 s each on one H200."]}